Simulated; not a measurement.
{"formula": "Sc3ZrC2Se2", "space_group": "P3m1", "property": "electric field gradients and quadrupole couplings", "method": {"name": "r²SCAN", "program": "dft", "known_error": "In our tests on 74 crystals, 83 quadrupole couplings of various elements lay typically 10% from the measured ones, and within 25% four times in five, though small ones can be far off."}, "notes": ["The gradients are for atoms at rest. Vzz is the tensor's principal value of largest size. A coupling is the size of eQVzz/h, for the isotope's tabulated quadrupole moment Q (Stone, IAEA, INDC(NDS)-0833, 2021). A site's number counts its element's sites in the structure's order."], "structure": {"cell": {"a": 3.499, "c": 12.365}, "sites": [["Sc", "1a", 0, 0, 0], ["Sc", "1a", 0, 0, 0.2994], ["Sc", "1b", "1/3", "2/3", 0.4934], ["Zr", "1b", "1/3", "2/3", 0.8024], ["C", "1c", "2/3", "1/3", 0.3989], ["C", "1c", "2/3", "1/3", 0.8971], ["Se", "1a", 0, 0, 0.6489], ["Se", "1b", "1/3", "2/3", 0.1489]], "relaxed_in": "r²SCAN", "starting_structure": "a calculated one from the Open Quantum Materials Database"}, "values": {"sites": {"Sc1": {"Vzz_1e21_V_per_m2": -0.1, "asymmetry": 0.0, "Vzz_axis": "along c", "isotope": "45Sc", "quadrupole_coupling_size_MHz": 0.523, "highest_NQR_line_MHz": 0.112}, "Sc2": {"Vzz_1e21_V_per_m2": 0.17, "asymmetry": 0.0, "Vzz_axis": "along c", "isotope": "45Sc", "quadrupole_coupling_size_MHz": 0.89, "highest_NQR_line_MHz": 0.191}, "Sc3": {"Vzz_1e21_V_per_m2": 1.13, "asymmetry": 0.0, "Vzz_axis": "along c", "isotope": "45Sc", "quadrupole_coupling_size_MHz": 5.99, "highest_NQR_line_MHz": 1.28}, "Zr": {"Vzz_1e21_V_per_m2": 1.01, "asymmetry": 0.0, "isotope": "91Zr", "quadrupole_coupling_size_MHz": 4.28, "highest_NQR_line_MHz": 1.29}, "C1": {"Vzz_1e21_V_per_m2": 0.41, "asymmetry": 0.0}, "C2": {"Vzz_1e21_V_per_m2": 0.35, "asymmetry": 0.0}, "Se1": {"Vzz_1e21_V_per_m2": 5.38, "asymmetry": 0.0}, "Se2": {"Vzz_1e21_V_per_m2": 6.28, "asymmetry": 0.0}}}, "ground_state": {"method": "r²SCAN", "program": "dft", "energy_above_hull_meV_per_atom": 29, "magnetic_order": "none"}, "notes_on_the_results": {"notes": ["At Zr, C1, C2, Se1 and Se2, a coarser mesh of k-points may change the gradient by up to a quarter, or by 0.04 × 10²¹ V/m² where it is small."]}, "run_times": {"this_property": ["r²SCAN single point with electric field gradients, 2 runs (8 atoms): 19 s (1,800 k-points) and 29 s (3,703 k-points) on 16 vCPUs (AMD EPYC)."]}}